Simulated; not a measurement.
{"formula": "La5Si3", "space_group": "I4/mcm", "property": "a structure, formation energy and energy above competing phases from up to four learned potentials", "method": {"name": "a look by learned potentials, starting from the crystal as relaxed in r²SCAN", "program": "UPET 0.3.1; MACE 0.3.16; ASE 3.30", "run_in": "the learned potential PET-OMATPES", "as_run": ["Learned potentials relaxed the crystal again, with its symmetry kept, so the structure and all values here come from their relaxations and not from DFT's. They give no moments and no gap. This is PET-OMATPES's structure."], "in_general": "Up to four learned potentials, and not DFT, relax the crystal, its elements and its likeliest competing phases: PET-MAD 1.6 and PET-OMATPES, which learned r²SCAN, and PET-OMat and MACE-MPA-0, which learned PBE. The first that suits it gives the values. None has dispersion or tells magnetic orders apart. For nine in ten dense, nonmagnetic crystals, volume was within 1% of r²SCAN's, and energy above competing phases within 25 meV per atom. ASE relaxes each structure, and our own scripts compare their energies. A gas is taken as a solid, with a fixed correction to r²SCAN's gas in the potentials that learned that functional."}, "notes": ["potential | learned from | space group | volume (Å³ per atom) | formation energy (eV per atom) | height above the lowest mixture (meV per atom) | height above the formula's lowest other listed structure (meV per atom)", "Fixed settings of the potentials' relaxations of a crystal and its competing phases, unless a run says otherwise: BFGS moves the atoms and the cell together, in steps of up to 0.15 Å, until the forces are under 0.003 eV/Å or ten energies in a row lie within 0.04 meV per atom. It stops after 300 steps, or fewer in a cell of over 20 atoms, and has then settled only if its energy moved by under 2 meV per atom in the last fifth of those steps."], "structure": {"cell": {"a": 8.035, "c": 14.037}, "sites": [["La", "4c", 0, 0, 0], ["La", "16l", 0.1789, 0.6789, 0.1471], ["Si", "4a", 0, 0, 0.25], ["Si", "8h", 0.3887, 0.8887, 0]], "relaxed_in": "r²SCAN", "starting_structure": "a measured one from the Crystallography Open Database"}, "values": {"volume_in_a_learned_potential_at_its_own_relaxed_structure_in_Å³_per_atom": 28.37, "formation_energy_in_a_learned_potential_at_its_own_relaxed_structures_in_eV_per_atom": -0.683, "energy_above_competing_phases_in_a_learned_potential_at_its_own_relaxed_structures_in_meV_per_atom": 0}, "notes_on_the_results": {"notes": ["Learned potentials relaxed the crystal again, with its symmetry kept, so the structure and all values here come from their relaxations and not from DFT's. They give no moments and no gap. This is PET-OMATPES's structure.", "Relaxed La₅Si₃: space group I4/mcm, 16 atoms in the primitive cell, 28.37 Å³ per atom, 5.70 g/cm³", "{\"group\": \"I4/mcm\", \"cell\": {\"a\": 8.071, \"c\": 13.933}, \"sites\": [[\"La\", \"4c\", 0, 0, 0], [\"La\", \"16l\", 0.1796, 0.6796, 0.1467], [\"Si\", \"4a\", 0, 0, 0.25], [\"Si\", \"8h\", 0.3887, 0.8887, 0]]}", "Neighbours: La1 has 6 Si (4 at 3.26 and 2 at 3.48 Å) and 8 La at 3.60 Å. La2 has 5 Si (1 at 3.14, 2 at 3.16 and 2 at 3.30 Å) and 3 La (1 at 3.30 and 2 at 3.60 Å). Si1 has 10 La (8 at 3.30 and 2 at 3.48 Å). Si2 has 1 Si at 2.54 Å and 8 La (2 at 3.14, 4 at 3.16 and 2 at 3.26 Å).", "PET-OMATPES | r²SCAN | I4/mcm | 28.37 | −0.683 | 0 | −27", "PET-OMat | PBE | I4/mcm | 27.93 | −0.599 | −10 | −50", "MACE-MPA-0 | PBE | I4/mcm | 27.74 | −0.617 | −11 | −39", "Each potential's energies are on its own scale. It relaxed the elements too, and the listed phases that were likeliest to compete: 8 compounds of other formulas and one other structure of this formula. In PET-OMATPES the energy above these competing phases is 0 meV per atom, which is the height above the mixture.", "PET-MAD is left out, since it learned from calculations without spin. Given the above, the following numbers count as no result, and can be far off. PET-MAD gave a volume of 27.43 Å³ per atom, a formation energy of −0.686 eV per atom, a height of −10 meV per atom above the lowest mixture and a height of −42 meV per atom above the formula's lowest other listed structure.", "In PET-OMATPES and PET-MAD, the lowest mixture is 56% La₂Si (from Alexandria, space group P-62m) and 44% La₄Si₃ (structure by analogy, space group I-43d), by atoms. In PET-OMat and MACE-MPA-0, it is 94% La₃Si₂ (from the Materials Project, space group P4/mbm) and 6% elemental La (space group P6_3/mmc), by atoms. In each potential, the formula's lowest other listed structure is La₅Si₃ (from the Materials Project, space group P6_3/mcm).", "Relaxing the crystal took 8 steps in PET-OMATPES (from PET-MAD's result), 13 steps in PET-OMat and 12 steps in MACE-MPA-0."]}, "run_times": {"this_calculation": ["The learned potentials MACE-MPA-0, PET-MAD, PET-OMat and PET-OMATPES, relaxation in each, 14 runs: from 15 s (16 atoms) to 87 s (36 atoms) on 4 vCPUs, summing to 7.6 min."]}}